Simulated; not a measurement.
{"formula": "Ti3O3N2", "space_group": "Cm", "property": "electric field gradients and quadrupole couplings", "method": {"name": "r²SCAN", "program": "dft", "known_error": "In our tests on 74 crystals, 83 quadrupole couplings of various elements lay typically 10% from the measured ones, and within 25% four times in five, though small ones can be far off."}, "notes": ["The gradients are for atoms at rest. Vzz is the tensor's principal value of largest size. A coupling is the size of eQVzz/h, for the isotope's tabulated quadrupole moment Q (Stone, IAEA, INDC(NDS)-0833, 2021). A site's number counts its element's sites in the structure's order.", "The remaining notes are on the crystal's structure and ground state.", "The gap in r²SCAN is typically 20 to 30% too narrow, by our tests."], "values": {"sites": {"Ti1": {"Vzz_1e21_V_per_m2": -1.02, "asymmetry": 0.74, "isotope": "49Ti", "quadrupole_coupling_size_MHz": 6.11, "highest_NQR_line_MHz": 1.23}, "Ti2": {"Vzz_1e21_V_per_m2": -3.12, "asymmetry": 0.43, "isotope": "49Ti", "quadrupole_coupling_size_MHz": 18.6, "highest_NQR_line_MHz": 3.92}, "Ti3": {"Vzz_1e21_V_per_m2": -5.24, "asymmetry": 0.44, "isotope": "49Ti", "quadrupole_coupling_size_MHz": 31.3, "highest_NQR_line_MHz": 6.58}, "Ti4": {"Vzz_1e21_V_per_m2": 3.23, "asymmetry": 0.2, "isotope": "49Ti", "quadrupole_coupling_size_MHz": 19.3, "highest_NQR_line_MHz": 4.11}, "Ti5": {"Vzz_1e21_V_per_m2": 5.41, "asymmetry": 0.1, "isotope": "49Ti", "quadrupole_coupling_size_MHz": 32.3, "highest_NQR_line_MHz": 6.91}, "Ti6": {"Vzz_1e21_V_per_m2": 3.17, "asymmetry": 0.79, "isotope": "49Ti", "quadrupole_coupling_size_MHz": 19.0, "highest_NQR_line_MHz": 3.79}, "O1": {"Vzz_1e21_V_per_m2": -0.91, "asymmetry": 0.77, "isotope": "17O", "quadrupole_coupling_size_MHz": 0.564, "highest_NQR_line_MHz": 0.155}, "O2": {"Vzz_1e21_V_per_m2": -1.6, "asymmetry": 0.6, "isotope": "17O", "quadrupole_coupling_size_MHz": 0.993, "highest_NQR_line_MHz": 0.28}, "O3": {"Vzz_1e21_V_per_m2": 1.7, "asymmetry": 0.67, "isotope": "17O", "quadrupole_coupling_size_MHz": 1.05, "highest_NQR_line_MHz": 0.294}, "O4": {"Vzz_1e21_V_per_m2": 1.87, "asymmetry": 0.25, "isotope": "17O", "quadrupole_coupling_size_MHz": 1.15, "highest_NQR_line_MHz": 0.342}, "O5": {"Vzz_1e21_V_per_m2": 1.3, "asymmetry": 0.75, "isotope": "17O", "quadrupole_coupling_size_MHz": 0.802, "highest_NQR_line_MHz": 0.221}, "O6": {"Vzz_1e21_V_per_m2": 1.9, "asymmetry": 0.77, "isotope": "17O", "quadrupole_coupling_size_MHz": 1.17, "highest_NQR_line_MHz": 0.323}, "N1": {"Vzz_1e21_V_per_m2": -0.99, "asymmetry": 0.36, "Vzz_axis": "at 19° to its shortest bond (to Ti)", "isotope": "14N", "quadrupole_coupling_size_MHz": 0.491, "highest_NQR_line_MHz": 0.412}, "N2": {"Vzz_1e21_V_per_m2": -0.6, "asymmetry": 0.06, "Vzz_axis": "towards a neighbouring Ti", "isotope": "14N", "quadrupole_coupling_size_MHz": 0.298, "highest_NQR_line_MHz": 0.228}, "N3": {"Vzz_1e21_V_per_m2": -0.88, "asymmetry": 0.74, "Vzz_axis": "towards a neighbouring Ti", "isotope": "14N", "quadrupole_coupling_size_MHz": 0.436, "highest_NQR_line_MHz": 0.408}, "N4": {"Vzz_1e21_V_per_m2": -0.77, "asymmetry": 0.01, "Vzz_axis": "at 17° to its shortest bond (to Ti)", "isotope": "14N", "quadrupole_coupling_size_MHz": 0.381, "highest_NQR_line_MHz": 0.287}}}, "structure": {"cell": {"a": 9.694, "b": 3.821, "c": 9.836, "beta": 90.53}, "sites": [["Ti", "2a", 0, 0, 0], ["Ti", "2a", 0.0014, 0, 0.3748], ["Ti", "2a", 0.0543, 0, 0.6832], ["Ti", "2a", 0.6549, 0, 0.1916], ["Ti", "2a", 0.7138, 0, 0.4907], ["Ti", "2a", 0.7195, 0, 0.8739], ["O", "2a", 0.5389, 0, 0.0047], ["O", "2a", 0.6077, 0, 0.6855], ["O", "2a", 0.807, 0, 0.0492], ["O", "2a", 0.8089, 0, 0.3159], ["O", "2a", 0.8961, 0, 0.8117], ["O", "2a", 0.9017, 0, 0.5518], ["N", "2a", 0.0918, 0, 0.1791], ["N", "2a", 0.1591, 0, 0.8622], ["N", "2a", 0.1647, 0, 0.5137], ["N", "2a", 0.5487, 0, 0.3611]], "relaxed_in": "r²SCAN", "starting_structure": "a calculated one from the Alexandria database"}, "ground_state": {"method": "r²SCAN", "program": "dft", "energy_above_hull_meV_per_atom": 10, "magnetic_order": "none"}, "notes_on_the_results": {"notes": ["By Löwdin's projections, N1's p orbital along the axis of Vzz holds 1.45 electrons, and the two across it 1.40 each on average; N3's p orbital along the axis of Vzz holds 1.44 electrons, and the two across it 1.39 each on average; N4's p orbital along the axis of Vzz holds 1.43 electrons, and the two across it 1.38 each on average. These counts move charge from anions to cations, so they compare only between sites with like neighbours, and to about 0.03 electron. In our tests an imbalance of under 0.2 electron followed the gradient poorly."]}, "run_times": {"this_property": ["r²SCAN single point with electric field gradients (16 atoms, 240 k-points): 11 s on 16 vCPUs (AMD EPYC).", "r²SCAN single point (16 atoms, 240 k-points): 13 s on 16 vCPUs (AMD EPYC).", "Together these used 6.4 vCPU-minutes."]}}